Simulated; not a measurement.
{"formula": "GdScO3", "space_group": "R-3", "property": "dielectric response", "method": {"name": "r²SCAN finite displacements for the vibrations and the Born charges, by forces and Berry phases, and HSE06 perturbation theory for the electronic permittivity, at 0 K, in its magnetic order", "program": "dft", "known_error": "In our tests of this method on magnetic insulators in which HSE06 gave a value, most of them with a U, the electronic permittivity was typically 5% from the measured one (12 crystals, whose mean errors reached 10%), and the static one typically 7% (15, many measured at room temperature, whose mean errors reached 21%)."}, "notes": ["Perturbation theory here doesn't take r²SCAN with spin, so the electronic permittivity is HSE06's, on the same structure.", "The indices and the reflectance, at normal incidence, hold well below the gap and above the vibrations, and the polarisability is by Clausius and Mossotti's relation. A single permittivity is a mean over directions, and the single index and the reflectance follow from the mean electronic permittivity. The principal indices are listed lowest first, and the birefringence is their spread.", "Tensors have x along a and y in the plane of a and b, and a Born tensor is that of the atom at its site's listed position, with a row for each direction of the field.", "The listed frequencies are harmonic, at Γ and transverse, with each degenerate set given once. Stability away from Γ wasn't calculated.", "The remaining notes are on the crystal's structure and ground state.", "The gap in r²SCAN is typically 20 to 30% too narrow, by our tests.", "r²SCAN can choose the wrong magnetic order, or give one to a crystal that really has none."], "values": {"static_permittivity": 18.3, "electronic_permittivity": 3.99, "ionic_permittivity": 14.3, "refractive_index": 2.0, "principal_refractive_indices": [1.96, 2.016, 2.016], "birefringence": 0.055, "reflectance_below_the_gap": 0.111, "electronic_polarisability_Å3_per_formula_unit": 7.96, "static_permittivity_tensor": [[18.5, 0, 0], [0, 18.5, 0], [0, 0, 17.7]], "electronic_permittivity_tensor": [[4.06, 0, 0], [0, 4.06, 0], [0, 0, 3.84]], "born_charges_e": [{"site": "Gd", "mean": 4.03, "tensor": [[4.15, 0.03, 0], [-0.03, 4.15, 0], [0, 0, 3.79]]}, {"site": "Sc", "mean": 3.8, "tensor": [[3.95, -0.06, 0], [0.06, 3.95, 0], [0, 0, 3.5]]}, {"site": "O", "mean": -2.61, "tensor": [[-2.6, 0.12, -0.54], [0.1, -2.8, -0.39], [-0.62, -0.38, -2.43]]}], "infrared_active_frequencies_cm-1": [187, 213, 301, 359, 371, 417, 452, 567], "permittivity_that_each_adds": [1.84, 2.95, 4.91, 0.94, 2.71, 0.74, 0.18, 0.01], "other_optical_frequencies_cm-1": [128, 163, 244, 271, 313, 325, 396, 436, 491, 614], "highest_polar_longitudinal_frequency_cm-1": 673}, "measured": ["Measured on GdScO3 (Pnma): highest zone-centre phonon 669 cm⁻¹ (single crystal, polarized Raman scattering at room temperature).", "Measured on GdScO3 (Pnma): refractive index 2.17 (film, ellipsometry at 400 nm).", "Measured on GdScO3 (orthorhombic perovskite, Pnma): static permittivity 21 (single crystal, 298 K).", "Measured on GdScO3 (Pnma): static permittivity 23.8 (capacitance at room temperature)."], "structure": {"cell": {"a": 5.583, "c": 14.856}, "sites": [["Gd", "6c", 0, 0, 0.1352], ["Sc", "6c", 0, 0, 0.3509], ["O", "18f", 0.0266, 0.3072, 0.2539]], "relaxed_in": "r²SCAN", "starting_structure": "a calculated one from the Open Quantum Materials Database"}, "ground_state": {"method": "r²SCAN", "program": "dft", "energy_above_hull_meV_per_atom": 73, "magnetic_order": "antiferromagnetic"}, "notes_on_the_results": {"notes": ["Of the 14.3 that the ions add to the mean permittivity, 4.91 comes from the vibration at 301 cm⁻¹ (kinetic energy 66% O and 34% Sc), 2.95 from that at 213 cm⁻¹ (60% O and 32% Gd) and 2.71 from that at 371 cm⁻¹ (90% O). The lowest vibration that adds 0.1 or more is at 187 cm⁻¹ (38% Sc, 35% Gd and 27% O), and adds 1.84. The polar vibrations' mean frequency, weighted by what each adds and taken over inverse squares, is 264 cm⁻¹.", "The lowest optical vibration's kinetic energy is 96% Gd, and the highest one's 100% O.", "The structure's symmetry forbids piezoelectricity.", "For comparison, the crystal was relaxed again and calculated wholly in PBEsol. Its volume there is 1.9% smaller. Its gap on the k-mesh is then 3.61 eV. That gives a mean electronic permittivity of 4.82 and a static one of 19.9, with the lowest vibration at 127 cm⁻¹. That relaxation, and any run in PBEsol with phonons or Berry phases, count in this record's times, but not in its values.", "The remaining notes are on the crystal's structure and ground state.", "The crystal lies 73 meV per atom above another structure of this formula, a measured one (COD 1539552) in space group Pnma."]}, "run_times": {"this_property": ["r²SCAN finite-difference Γ-point phonons with their ground state (10 atoms, 4×4×4 k-mesh, spin-polarised): 94 s on 16 vCPUs (Intel Xeon).", "r²SCAN single point with Berry-phase polarisation, 11 runs (10 atoms, 4×4×4 k-mesh, spin-polarised): 16 to 35 s each on 4 vCPUs (Intel Xeon), summing to 5.1 min.", "HSE06 single point (10 atoms, 25 k-points, spin-polarised): 16 s on 16 vCPUs (Intel Xeon).", "HSE06 DFPT permittivity and Born charges with their ground state (10 atoms, 25 k-points, further k-points of its own for the field's response, spin-polarised): 2.4 min on 16 vCPUs (Intel Xeon).", "PBEsol single point, 2 runs (10 atoms, spin-polarised): 9 s (4×4×4 k-mesh) and 26 s (7×7×7 k-mesh) on 4 vCPUs (AMD EPYC).", "PBEsol relaxation (10 atoms, 4×4×4 k-mesh, spin-polarised, 6 steps): 15 s on 4 vCPUs (AMD EPYC).", "PBEsol single point with band energies (10 atoms, 7×7×7 k-mesh, bands at 90 k-points, spin-polarised): 8 s on 16 vCPUs (AMD EPYC).", "PBEsol single point with band energies (10 atoms, 7×7×7 k-mesh, bands at 49 k-points, spin-polarised): 34 s on 4 vCPUs (AMD EPYC).", "PBEsol DFPT Γ-point phonons, permittivity and Born charges with their ground state (10 atoms, 4×4×4 k-mesh, further k-points of its own for the field's response, spin-polarised): 34 s on 16 vCPUs (AMD EPYC).", "Together these used 1.7 vCPU-hours."]}}